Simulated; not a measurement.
{"formula": "Ca3Al2Si3O12", "space_group": "Ia-3d", "property": "refractive index and optical absorption", "method": {"name": "r²SCAN by independent particles, moved to HSE06's gap, without excitons, local fields, phonons or spin–orbit coupling", "program": "dft", "known_error": "In our tests on 54 crystals with direct gaps over 1.2 eV, it missed the refractive index measured below the gap by 3% on average, while Abbe numbers were about a quarter too high, and absorption near the edge was often only half the measured."}, "notes": ["The onsets share the error of HSE06's gap. In our tests on 19 crystals other than halides to which it gave over 6 eV, HSE06 missed the measured gap, mostly an edge of absorption, by 0.65 eV on average, and was usually too narrow.", "The remaining notes are on the crystal's structure and ground state.", "The gap in r²SCAN is typically 20 to 30% too narrow, by our tests."], "values": {"refractive_index_at_long_wavelengths": 1.71, "electronic_permittivity": 2.92, "refractive_index_at_589_nm": 1.72, "abbe_number": 79, "onset_of_direct_absorption_at_1_per_μm_eV": 7.6, "onset_above_band_gap_eV": 0.54, "onset_of_direct_absorption_at_10_per_μm_eV": 8.43, "direct_absorption_at_589_nm_per_μm": 0, "efficiency_of_an_ideal_solar_cell_0.5_μm_thick_by_direct_absorption_percent": 0.0}, "measured": ["The measured refractive index is 1.734, for sodium light, at 298 K, by matching an immersion liquid, on fine grains (Skinner, 1956).", "An index that is measured with visible or near-infrared light lies above its long-wavelength limit, and the more so the nearer the light is to the gap.", "Measured: refractive index 1.734 (at 589 nm).", "Measured: refractive index 1.735 (grossular garnet, natural mineral).", "Measured: refractive index 1.734 (grossular, at 589 nm, synthetic)."], "structure": {"cell": {"a": 11.846}, "sites": [["Ca", "24c", 0.125, 0, 0.25], ["Al", "16a", 0, 0, 0], ["Si", "24d", 0.375, 0, 0.25], ["O", "96h", 0.0383, 0.0451, 0.6512]], "relaxed_in": "r²SCAN", "starting_structure": "a measured one from the Crystallography Open Database"}, "ground_state": {"method": "r²SCAN", "program": "dft", "energy_above_hull_meV_per_atom": 0, "magnetic_order": "none"}, "notes_on_the_results": {"notes": ["Every transition is moved up by 1.20 eV, which makes the least direct gap 7.07 eV, as in HSE06. That is also its band gap.", "The transition across r²SCAN's least direct gap, at Γ, is forbidden or nearly so: its Kane energy 2|p|²/m is under 0.01 eV. The first transition at that point whose mean Kane energy is 1 eV or more lies 0.54 eV higher.", "Direct absorption that is under 1 per μm, but can still matter in a thick piece, begins at the least direct gap of 7.07 eV.", "Up to 14 eV, the mean ε₂, smoothed, has a peak of 4.9 at 11.4 eV."]}, "run_times": {"this_property": ["HSE06 single point with band energies (80 atoms, 2×2×2 k-mesh, bands at 1 k-point): 30 s on 32 vCPUs (AMD EPYC).", "r²SCAN single point with independent-particle optics, 2 runs (80 atoms, 3×3×3 k-mesh): 28 s (1 k-point for the optics, 202 empty bands) and 9.3 min (270 empty bands) on 16 vCPUs (AMD EPYC).", "Together these used 2.9 vCPU-hours."]}}